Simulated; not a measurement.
{"subject": "Segregation of Ni in place of Al to the coincidence interface of RuAl(110) with O-terminated α-quartz SiO2(0001)", "series": ["Guests in place of Al at the coincidence interface of RuAl(110) with O-terminated α-quartz SiO2(0001), in which the guest changes", "Ni in place of Al at the interfaces of RuAl (CsCl type), in which the other material or the faces that meet changes"], "method": "Plane-wave PAW r²SCAN, at a cutoff of 540 eV, with no spin–orbit coupling, zero-point energy or entropy. The periodic cell has 234 sites and one guest for every 1.26 nm² of the interface, 8.4 Å from its images. Its size is fixed, and its second interface, whose atoms are held, is 13.8 Å away across the RuAl. The learned potential PET-MAD proposed forms at the interface from 77 starts. r²SCAN relaxed 8 of those forms, mostly the likeliest to be lowest. The perfect crystal, in a cell of 128 sites, was searched likewise. Throughout, the perfect crystal included, the guest replaces one Al atom. It may prefer another sort of site, which isn't compared here. A guest beside a vacancy wasn't tried, and a large one may lie lower there. Nor was it tried on the sites of the SiO2 or inside that, where it may lie lower. Relaxations ran to 0.015 eV/Å, looser than the program's default, on 3 k-points with a Gaussian smearing of 0.25 eV. Each energy is a single point on 19 k-points, at a smearing of 0.15 eV, with a search for lower electronic states, extrapolated to no smearing. In those the program solves a few k-points and interpolates to the rest, which isn't its default, and the search's trials take a coarser mesh. The other cells' meshes are about as dense. The other methods are such single points on r²SCAN's lowest structures, scaled to their own volume of RuAl: PBEsol (510 eV, lengths × 0.9975) and RPBE (510 eV, lengths × 1.0131). Neighbours are an element's atoms up to 1.25 times as far as its nearest. A segregation energy is a form's energy less that of the guest's lowest form in the perfect crystal, so a negative one means that the interface binds it. Whether the guest would dissolve or precipitate isn't tested.", "known_errors": "In our tests on 6 cases at interfaces, twice the area moved the lowest segregation energy by 0.04 eV on average (8% of the mean size, and at most 0.11 eV), and the change in the work of separation by 0.07 eV on average (8% of the mean size, and at most 0.18 eV). Harder searches on other potentials found a form over 0.05 eV lower, in the bulk or at the interface, in none of 20 random cases, and on the faces in 4 of 20. None of those tests had a compound wire or SiO2. ", "lab_check": "Too few measurements could be compared to pass or fail our segregation energies at interfaces. Against the only one, a loosely measured enthalpy at Al's interface with Al₂O₃, r²SCAN bound the guest too weakly, by 57% of the measured size.", "clean_interface": {"method": "r²SCAN", "surface_cells_of_wire_and_partner": [10, 6], "angle_between_their_shortest_lattice_vectors_deg": 0.0, "wire_strain_percent": 0, "partner_principal_strains_percent": [1.1, -1.0], "wire_thickness_A": 13.8, "partner_thickness_A": 10.7, "wire_atoms_in_a_full_layer": 20, "wire_atoms_added_at_the_interface": 12, "wires_outer_layers": [{"atoms": 12, "spacing_from_the_partners_first_layer_A": 1.12}], "pairs_across_the_interface": {"Al-O": {"shortest_A": 1.73, "within_2.24_A": {"pairs_per_nm2": 15.1, "mean_A": 1.89}}, "Al-Si": {"shortest_A": 2.64, "within_2.78_A": {"pairs_per_nm2": 0.8, "mean_A": 2.64}}, "Ru-O": {"shortest_A": 2.17, "within_2.54_A": {"pairs_per_nm2": 1.6, "mean_A": 2.18}}, "Ru-Si": {"shortest_A": 3.04, "within_3.08_A": {"pairs_per_nm2": 0.8, "mean_A": 3.04}}}, "work_of_separation_J_m2": 6.27, "parted_face": "The faces keep the interface's own arrangement or number of atoms, so they aren't both perfect.", "work_of_adhesion_against_a_perfect_face_J_m2": 5.44, "work_of_parting_one_layer_within_the_wire_J_m2": 3.55, "bonds_that_the_partners_bare_face_formed_A": {"O-O": [1.61, 1.61, 1.61, 1.61, 1.61, 1.62]}, "partner": "Every layer of it has distorted, by 0.17 to 1.03 Å.", "doubts": ["Some of these results are doubtful; see the notes after them."], "found_by": "learned potentials' searches over translations and the number of the wire's formula units, with the lowest forms relaxed in r²SCAN. The orientation and termination were chosen, and the interface was kept sharp.", "antisites": "The clean interface already has Ru on sites of the crystal's Al (2.4 to 2.6 Å from the plane). Sites here are named by their atoms in the clean cell. So a guest or vacancy in such an atom's place is really on the other sublattice, and its binding includes that antisite's removal, while the other element in its place restores the crystal's order.", "notes_on_the_results": {"doubts": ["It has an electronic state 0.10 eV a cell below the one in which it was relaxed."]}}, "doubts": ["Some of these results are doubtful; see the notes after them."], "in_the_perfect_crystal": [{"form": "in place of Al", "r²SCAN": {"site_without_the_guest": {"neighbours": "8 Ru at a mean 2.58 Å and 6 Al at a mean 2.98 Å", "Voronoi_volume_A3": 13.3}, "guest_to_neighbours_A": {"Ru": [2.54, 2.54, 2.54, 2.54, 2.54, 2.54, 2.55, 2.55], "Al": [2.99, 2.99, 2.99, 2.99, 2.99, 2.99]}, "guest_Voronoi_volume_A3": 12.8, "largest_move_of_the_host_A": 0.04, "guest_Bader_charge_e": 0.07, "guest_Hirshfeld_moment_muB": 0.0}, "PBEsol": {"guest_Hirshfeld_moment_muB": 0.0}, "RPBE": {"guest_Hirshfeld_moment_muB": 0.0}}], "at_the_interface": [{"form": "in place of Al, 2.8 Å from the plane", "such_places_per_nm2": 0.79, "r²SCAN": {"site_without_the_guest": {"neighbours": "6 Ru at a mean 2.55 Å, 6 Al at a mean 2.83 Å and 1 O at a mean 3.23 Å", "Voronoi_volume_A3": 13.7}, "guest_to_neighbours_A": {"Al": [2.38, 2.64, 2.7, 2.83, 2.94], "Ru": [2.5, 2.54, 2.55, 2.57, 2.61, 2.66], "O": [3.1]}, "guest_Voronoi_volume_A3": 13.1, "largest_move_of_the_host_A": 0.17, "guest_Bader_charge_e": -0.48, "guest_Hirshfeld_moment_muB": 0.26, "segregation_energy_eV": -0.37}, "PBEsol": {"guest_Hirshfeld_moment_muB": 0.0}, "RPBE": {"guest_Hirshfeld_moment_muB": 0.0}}, {"form": "in place of Al, 2.8 Å from the plane", "such_places_per_nm2": 0.79, "r²SCAN": {"site_without_the_guest": {"neighbours": "6 Ru at a mean 2.55 Å, 6 Al at a mean 2.84 Å and 1 O at a mean 3.23 Å", "Voronoi_volume_A3": 13.8}, "guest_to_neighbours_A": {"Al": [2.33, 2.77, 2.77, 2.8], "Ru": [2.5, 2.52, 2.52, 2.57, 2.58, 2.67], "O": [3.17, 3.84]}, "guest_Voronoi_volume_A3": 13.2, "largest_move_of_the_host_A": 0.23, "guest_Bader_charge_e": -0.43, "guest_Hirshfeld_moment_muB": 0.39, "segregation_energy_eV": -0.33}}, {"form": "off its site, 0.7 Å from the plane, with one Al site left empty 3.3 Å away", "such_places_per_nm2": 0.79, "r²SCAN": {"site_without_the_guest": {"neighbours": "2 O at a mean 1.94 Å and 2 Ru at a mean 2.50 Å", "Voronoi_volume_A3": 15.4}, "guest_off_that_site_A": 3.33, "guest_to_neighbours_A": {"O": [2.03, 2.1], "Al": [2.43, 2.45, 2.59, 2.63], "Ru": [2.46, 2.67, 2.93]}, "guest_Voronoi_volume_A3": 13.0, "largest_move_of_the_host_A": 0.97, "guest_Bader_charge_e": -0.29, "guest_Hirshfeld_moment_muB": 0.19, "segregation_energy_eV": -0.29}}, {"form": "in place of Al, 0.6 Å from the plane", "such_places_per_nm2": 0.79, "r²SCAN": {"site_without_the_guest": {"neighbours": "1 O at a mean 1.89 Å and 6 Ru at a mean 2.65 Å", "Voronoi_volume_A3": 15.4}, "guest_to_neighbours_A": {"O": [2.02], "Ru": [2.47, 2.52, 2.56, 2.6, 2.64, 2.86]}, "guest_Voronoi_volume_A3": 15.5, "largest_move_of_the_host_A": 0.11, "guest_Bader_charge_e": 0.26, "guest_Hirshfeld_moment_muB": 0.73, "segregation_energy_eV": -0.29}}, {"form": "in place of Al, 2.6 Å from the plane", "such_places_per_nm2": 0.79, "r²SCAN": {"site_without_the_guest": {"neighbours": "7 Ru at a mean 2.57 Å and 6 Al at a mean 3.06 Å", "Voronoi_volume_A3": 14.6}, "guest_to_neighbours_A": {"Ru": [2.41, 2.46, 2.5, 2.57, 2.64, 2.64, 2.66], "Al": [2.76, 2.86, 2.89, 3.04, 3.11]}, "guest_Voronoi_volume_A3": 14.1, "largest_move_of_the_host_A": 0.14, "guest_Bader_charge_e": -0.02, "guest_Hirshfeld_moment_muB": 0.15, "segregation_energy_eV": -0.15}}, {"form": "in place of Al, 0.5 Å from the plane", "such_places_per_nm2": 0.79, "r²SCAN": {"site_without_the_guest": {"neighbours": "2 O at a mean 1.91 Å and 4 Ru at a mean 2.75 Å", "Voronoi_volume_A3": 14.9}, "guest_off_that_site_A": 0.57, "guest_to_neighbours_A": {"O": [2.02], "Ru": [2.49, 2.5, 2.59, 2.64], "Al": [2.73, 3.01, 3.32]}, "guest_Voronoi_volume_A3": 16.2, "largest_move_of_the_host_A": 0.64, "guest_Bader_charge_e": 0.3, "guest_Hirshfeld_moment_muB": 0.76, "segregation_energy_eV": 0.07}}, {"form": "in place of Al, 2.6 Å from the plane (the roomiest site)", "such_places_per_nm2": 0.79, "r²SCAN": {"site_without_the_guest": {"neighbours": "7 Ru at a mean 2.65 Å and 5 Al at a mean 3.15 Å", "Voronoi_volume_A3": 17.2}, "guest_to_neighbours_A": {"Ru": [2.52, 2.54, 2.54, 2.55, 2.58, 2.59, 3.03], "Al": [2.91, 3.0, 3.11, 3.13, 3.57, 3.63]}, "guest_Voronoi_volume_A3": 17.0, "largest_move_of_the_host_A": 0.06, "guest_Bader_charge_e": 0.11, "guest_Hirshfeld_moment_muB": 0.81, "segregation_energy_eV": 0.31}}, {"form": "in place of Al, 0.3 Å from the plane (the tightest site)", "such_places_per_nm2": 0.79, "r²SCAN": {"site_without_the_guest": {"neighbours": "3 O at a mean 1.99 Å", "Voronoi_volume_A3": 12.7}, "guest_to_neighbours_A": {"O": [2.14, 2.15, 2.27], "Ru": [2.57, 2.67, 2.7, 3.04], "Al": [2.74, 3.22, 3.38, 3.41]}, "guest_Voronoi_volume_A3": 14.2, "largest_move_of_the_host_A": 0.21, "guest_Bader_charge_e": 0.68, "guest_Hirshfeld_moment_muB": 1.2, "segregation_energy_eV": 0.42}}], "lowest_form": {"segregation_energy_eV": {"r²SCAN": -0.37, "PBEsol": -0.4, "RPBE": -0.41}, "agreement": "The methods agree on the sign. In r²SCAN, PBEsol and RPBE the interface binds the guest. They span 0.04 eV, or 10% of the largest."}, "structure": {"about": "The lowest form at the interface, relaxed in r²SCAN, in Å, from the guest outwards. The interface is normal to z.", "cell": [[0.0, 8.436, 0.0], [-14.914, 0.0, 0.0], [-0.48, -0.466, 24.499]], "atoms": "Ni 0.00 0.00 0.00; Al 0.29 -1.26 1.99; Ru 1.48 2.01 0.13; Ru -1.52 -0.13 -2.03; Ru 1.44 -0.15 -2.10; Ru -1.36 -2.17 0.07; Ru -1.61 2.05 0.11; Al -0.21 1.64 2.06; Ru 1.37 -2.29 0.00; Al 2.69 -0.17 0.01; Al -0.03 1.96 -2.04; Al -2.93 -0.13 0.09; O -0.51 0.02 3.06; Al -0.02 -2.25 -2.18; Al -0.04 4.04 0.06; O 1.75 -1.58 3.29; Al 2.92 1.91 -2.11; Al -0.06 -0.15 -4.18; Al -2.98 1.99 -2.16; Al 2.96 -2.23 -2.07; Al -2.97 -2.24 -2.10; Al -2.87 -2.41 2.06; O -0.03 2.66 3.47; Al 2.55 -2.86 2.13; Si -1.71 -0.38 4.13; Al 3.09 2.34 2.31; O 3.13 0.68 3.22; Al -3.09 2.75 1.97; O -2.77 -1.32 3.42; Ru 4.35 1.85 0.06; Ru 1.50 4.07 -2.05; Ru -1.44 4.09 -2.13; Ru 1.46 1.95 -4.18; Ru 4.46 -0.36 1.85; Ru -4.44 1.97 -0.03; Ru -1.50 1.97 -4.21; Ru 4.52 -0.17 -1.91; Ru 4.40 -2.19 0.24; Ru -4.49 -0.14 -2.03; Ru -4.44 -2.18 0.09; Si 2.61 -0.49 4.22; Ru 1.49 -2.24 -4.21; Ru -1.52 -2.24 -4.23; Ru 3.06 4.06 0.04; Al 3.02 -0.14 -4.16; Al -2.93 -4.21 -0.20; Al -3.00 -0.13 -4.22; O -2.43 0.96 4.70; O 1.70 0.32 5.29; O -0.98 -1.13 5.36; O 2.21 4.03 3.16; Si 0.94 3.68 4.19; O -2.86 -4.01 3.02; O 0.09 -3.47 4.72; Al -0.01 4.09 -4.24; Ru -6.04 -0.09 0.06; O -4.50 2.73 3.24; Ru 6.29 -0.10 0.21; Ru 4.41 4.05 -2.08; O 4.71 2.68 3.31; Ru 4.46 1.98 -4.15; Ru 1.46 -0.15 -6.24; O 3.76 -1.31 5.06; Si -0.35 -2.49 5.93; Ru -4.50 4.10 -2.12; O 1.64 3.00 5.48; Ru -4.48 1.97 -4.22; Ru -1.52 -0.15 -6.31; Al -5.81 1.98 2.13; Al 5.87 1.96 2.00; Ru 4.45 -2.29 -4.16; Ru -4.50 -2.25 -4.20; Al 2.93 4.06 -4.23; Al -2.99 4.08 -4.20; Al 5.95 1.94 -2.06; Al -0.03 1.97 -6.31; Al -5.95 2.00 -2.14; Al 5.91 -2.27 -2.09; Al -6.03 -2.12 1.90; O -5.85 0.61 3.20; Si 2.02 1.62 6.20; Al -0.02 -2.26 -6.33; Al -5.97 -2.27 -2.09; Si -2.71 1.87 6.01; Si -3.93 3.94 4.17; Al 6.20 -2.14 2.34; Ru 5.67 4.07 0.11; Al -5.78 4.12 0.04; O 0.97 -2.11 6.77; O -3.19 3.33 5.47; Al 2.96 1.97 -6.30; O -1.33 2.06 6.81; Al 5.91 -0.15 -4.19; Al -5.94 -0.14 -4.19; Al -2.98 1.96 -6.35; Al 3.00 -2.26 -6.30; Al -3.04 -2.24 -6.32; O -5.02 -3.42 4.66; Ru 1.48 4.07 -6.32; Ru -7.38 2.05 0.00; Ru -1.53 4.08 -6.31; O 3.59 1.68 6.58; Ru 4.46 -0.14 -6.28; Ru 7.39 -2.32 -0.01; Ru 7.48 -0.15 -2.04; O -1.43 -3.14 6.94; O 1.16 1.46 7.55; Ru -4.52 -0.13 -6.32; O 4.32 -3.89 5.17; Si 4.34 -2.50 6.00; O -5.66 -0.95 5.34; Si -6.63 -0.32 4.20; Si 5.44 3.75 4.32; O 6.23 -3.58 3.45; O -7.14 -1.57 3.27; O -3.86 1.25 6.97; Si -0.37 1.57 8.01; O -3.95 -2.30 6.80; Si -5.30 -2.41 5.93; Al 0.03 -0.17 -8.32; Al 5.98 4.07 -4.21; Al -6.02 4.08 -4.21; O 3.42 -2.75 7.31; O -0.83 0.11 8.50; Si 1.96 -2.59 7.94; Ru 7.41 3.92 1.85; O 7.04 0.43 4.92; Ru 7.36 4.07 -1.97; Si -2.79 -2.85 7.77; Ru 7.44 1.94 -4.16; Ru -4.49 4.07 -6.30; Ru 4.48 4.07 -6.32; Al 2.85 -0.09 -8.29; Ru 7.44 -2.23 -4.17; Ru 1.43 2.02 -8.48; Ru -1.47 1.92 -8.51; Ru 1.52 -2.28 -8.43; Ru -1.57 -2.22 -8.44; O 6.46 2.98 5.31; Al 5.96 1.95 -6.30; Al -3.07 -0.12 -8.37; Al -6.02 1.98 -6.31; Al 5.93 -2.24 -6.31; Al -5.96 -2.27 -6.34; O 5.85 -2.21 6.52; Si 4.57 1.44 7.84; Al -0.09 4.12 -8.35; O -6.41 1.86 6.59; Si 7.01 1.63 6.02; O 2.01 -1.48 9.11; Si -5.30 1.43 7.70; O -2.56 -1.76 8.96; O 6.05 1.19 7.25; O 1.42 -3.98 8.56; O 4.08 0.14 8.65; O -0.42 2.64 9.22; Ru 7.47 -0.16 -6.27; Ru 4.47 1.92 -8.46; Ru -4.53 1.98 -8.44; Al 3.04 4.07 -8.37; Si -1.77 -0.54 9.63; Al -2.99 4.07 -8.42; Ru -4.47 -2.27 -8.52; Ru 4.44 -2.16 -8.57; O -6.54 -2.95 6.83; O -3.23 -4.23 8.45; O -5.70 0.06 8.46; Si 3.04 -0.42 9.76; Al 6.06 -0.12 -8.30; O 4.58 2.73 8.82; Al -5.99 -0.14 -8.45; Ru -1.49 -0.17 -10.33; Si 0.55 3.81 9.75; Ru 1.45 -0.13 -10.41; Ru 7.42 4.08 -6.31; Al 0.02 -2.29 -10.31; O -5.23 2.60 8.82; O -2.76 0.57 10.21; O 2.16 0.78 10.38; Si 6.97 -2.66 7.61; Al -0.10 1.90 -10.78; O -0.84 -1.02 10.87; Al -3.08 2.13 -10.36; O -0.40 -3.53 10.44; Al 3.04 1.84 -10.44; Al -6.01 4.08 -8.36; Si -4.26 3.65 9.56; Al 5.95 4.06 -8.47; Ru 1.43 3.97 -10.32; Ru 4.44 -0.28 -10.24; Al 2.77 -2.26 -10.72; O 7.13 -1.47 8.68; Ru -1.44 4.06 -10.51; Al -2.92 -2.34 -10.74; O 6.56 -4.03 8.38; Ru -4.30 -0.15 -10.61; Ru 7.44 1.97 -8.48; O 1.56 3.26 10.88; Ru 7.43 -2.26 -8.44; O 3.86 -1.12 10.95; Si 5.59 3.78 9.53; O -3.44 2.99 10.77; Si -6.80 -0.50 9.52; O 4.73 -3.45 10.17; Si -0.51 -2.42 11.59; Si 2.06 1.88 11.53; Si -2.91 1.62 11.44; O -5.12 -3.59 10.19; O 1.49 1.87 -11.78; O -1.19 -2.35 -11.80; Ru 4.31 4.10 -10.54; O 1.25 -1.89 -11.91; Ru -4.58 4.17 -10.45; Al -5.98 1.71 -10.48; Al -6.05 -1.96 -10.41; Al 5.92 2.15 -10.49; Al 6.07 -2.53 -10.48; O -6.14 -1.33 10.74; O -1.10 2.44 -12.21; Si 4.44 -2.53 11.46; O -3.50 1.49 -11.99; O -7.58 0.73 10.20; Ru 7.12 -0.13 -10.62; O 6.39 3.05 10.72; O -3.69 -1.58 -12.22; O 3.85 2.49 -12.04; Si -5.43 -2.60 11.42; O 3.82 -2.80 -12.08; Ru -7.23 4.03 -10.57; Si 6.95 1.70 11.44; O -5.85 -2.91 -11.93; O 6.38 1.39 -12.08; O 6.22 -1.78 -12.12; O -6.28 2.59 -12.05"}, "notes_on_the_results": {"doubts": ["In r²SCAN and RPBE, at the interface, the cell without the guest is magnetic, which may be an artefact."]}, "run_times": ["relaxations with the learned potential PET-MAD, which propose the guest's sites, 2 runs (128 to 234 atoms): 35 to 812 s each on 16 vCPUs (Intel Xeon).", "r²SCAN relaxation, 2 runs (128 atoms): 159 to 579 s each on 8 vCPUs (AMD EPYC, Intel Xeon).", "r²SCAN single point, with a search for lower electronic states, in the DFT code, 15 runs (128 to 234 atoms): 33 to 278 s each on one H100.", "r²SCAN single point, with a search for lower electronic states, in the DFT code (128 atoms): 493 s on 16 vCPUs (AMD EPYC).", "PBEsol stresses of the perfect crystal, for its lattice, in the DFT code (2 atoms): 5 s on 16 vCPUs (AMD EPYC).", "PBEsol single point, with a search for lower electronic states, in the DFT code (128 atoms): 164 s on 16 vCPUs (AMD EPYC).", "PBEsol single point, with a search for lower electronic states, in the DFT code (128 atoms): 25 s on one H200.", "RPBE stresses of the perfect crystal, for its lattice, in the DFT code (2 atoms): 5 s on 16 vCPUs (AMD EPYC).", "RPBE single point, with a search for lower electronic states, in the DFT code (128 atoms): 192 s on 16 vCPUs (AMD EPYC).", "RPBE single point, with a search for lower electronic states, in the DFT code (128 atoms): 24 s on one H200.", "r²SCAN relaxation, 9 runs (234 atoms): 197 to 5,642 s each on 16 vCPUs (AMD EPYC, Intel Xeon).", "r²SCAN relaxation, 9 runs (234 atoms): 16 to 68 s each on one H100.", "r²SCAN single point, with a search for lower electronic states, in the DFT code (234 atoms): 1,563 s on 32 vCPUs (AMD EPYC).", "PBEsol single point, with a search for lower electronic states, in the DFT code (234 atoms): 57 s on one H100.", "PBEsol single point, with a search for lower electronic states, in the DFT code (234 atoms): 530 s on 32 vCPUs (Intel Xeon).", "RPBE single point, with a search for lower electronic states, in the DFT code (234 atoms): 54 s on one H100.", "RPBE single point, with a search for lower electronic states, in the DFT code (234 atoms): 902 s on 32 vCPUs (AMD EPYC)."]}